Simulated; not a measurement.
{"formula": "SrLa3Co2Ti2O12", "space_group": "C222", "property": "band gap", "method": {"name": "HSE06, without phonons or spin–orbit coupling", "program": "dft", "known_error": "In our tests HSE06 left no gap in two magnets that are measured to have one of about 1 eV or more."}, "notes": ["The calculation keeps the crystal's symmetry, so it could miss a gap that needs orbitals or charges to order, or atoms to pair.", "The remaining notes are on the crystal's structure and ground state.", "r²SCAN+U can choose the wrong magnetic order, or give one to a crystal that really has none.", "With a U, an order of the d orbitals can distort a crystal far more than it really does."], "caution": "Some of these results are doubtful; see the notes after them.", "values": {"band_gap_eV": 0.0, "sizes_of_the_largest_moments_within_atomic_spheres_μB": {"Co": 2.88, "O": 0.1}}, "structure": {"cell": {"a": 7.76, "b": 7.782, "c": 7.985}, "sites": [["Sr", "2a", 0, 0, 0], ["La", "2b", 0, 0.5, 0], ["La", "2c", 0.5, 0, 0.5], ["La", "2d", 0, 0, 0.5], ["Co", "4k", 0.25, 0.25, 0.2494], ["Ti", "4k", 0.25, 0.25, 0.7527], ["O", "4k", 0.25, 0.25, 0.5052], ["O", "4k", 0.25, 0.25, 0.9937], ["O", "8l", 0.0039, 0.2046, 0.7426], ["O", "8l", 0.1984, 0.4954, 0.7488]], "relaxed_in": "r²SCAN+U (U = 2.3 eV on Co and 1.4 eV on Ti)", "starting_structure": "a calculated one from the Materials Project"}, "ground_state": {"method": "r²SCAN+U", "program": "dft", "energy_above_hull_meV_per_atom": 44, "band_gap_eV": 0.0, "magnetic_order": "antiferromagnetic", "kind_of_order_is_decided_in_this_method": false}, "notes_on_the_results": {"notes": ["Those differ slightly, which adds to the error of any difference between the runs, and can by itself fail a check.", "The bands touch, cross or nearly do, so any gap is under 0.05 eV.", "The band edges aren't followed once the gap has closed, so how far the bands overlap or have crossed is unknown.", "The remaining notes are on the crystal's structure and ground state.", "The crystal's relaxation began in space group P-4m2 with 20 atoms in the primitive cell, and didn't keep that symmetry.", "The ground state's Fermi level lies about 0.2 eV below a gap of about 1.5 eV, with 2 holes between them for every 40 atoms. A functional without exact exchange, or a high symmetry, can spread out a carrier that the real crystal traps.", "The crystal comes out as a metal with its U, which suits insulators: a U favours moments, and an order of charges or orbitals that would open a gap can be missed."]}, "run_times": {"this_property": ["HSE06 single point with band energies (40 atoms, 36 k-points, bands at 5 k-points, spin-polarised): 2.7 min on 32 vCPUs (AMD EPYC).", "PBEsol+U single point, 2 runs (40 atoms, 9 k-points, spin-polarised): 20 to 52 s each on 4 vCPUs (AMD EPYC).", "PBEsol+U search for the lowest filling of the orbitals (40 atoms, 9 k-points, spin-polarised, light settings): 11 min on 16 vCPUs (AMD EPYC).", "HSE06 single point with band energies (40 atoms, 36 k-points, bands at 5 k-points, spin-polarised): 37 min on 32 vCPUs (AMD EPYC).", "Together these used 24 vCPU-hours."]}}